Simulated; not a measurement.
{"formula": "AgTaO3", "space_group": "Cmcm", "property": "quasiparticle band gap", "method": {"name": "G₀W₀ from r²SCAN with the DFT code's correction for the incomplete basis, without phonons or spin–orbit coupling, but for the values that name the coupling", "program": "The DFT code, with the basis correction from", "known_error": "In our tests on 29 compounds of Ag, G₀W₀ from r²SCAN with the basis correction and the self-energy's diagonal alone missed 16 measured band gaps by 0.2 eV on average (by 7% in the median) and by 0.4 at worst, and was too wide in 4 and too narrow in 12. It lay from 0.27 eV below to 0.70 eV above the 13 measured optical gaps, which excitons can lower, and differed from them by 9% in the median. Spin–orbit coupling was included in those tests."}, "notes": ["For the gap with spin–orbit coupling, each band edge is moved as the coupling moves it in r²SCAN.", "Excitons absorb light below this gap: by some tens of meV in a covalent semiconductor, by up to several tenths of an eV in an oxide, and by 1 to 4 eV where molecular ions or separate groups, such as NO₂⁻ or VO₄³⁻, hold them.", "Coordinates of k are in the reciprocal axes of the conventional cell."], "structure": {"cell": {"a": 7.813, "b": 7.874, "c": 7.878}, "sites": [["Ag", "4c", 0, 0.0039, 0.25], ["Ag", "4c", 0, 0.5056, 0.25], ["Ta", "8d", 0.25, 0.25, 0], ["O", "8e", 0.2136, 0, 0], ["O", "8f", 0, 0.2845, 0.0337], ["O", "8g", 0.216, 0.7445, 0.25]], "relaxed_in": "r²SCAN", "starting_structure": "a calculated one from the Open Quantum Materials Database"}, "values": {"band_gap_eV": 3.63, "gap_type": "direct, or nearly so", "valence_top_at": "zone-boundary point k = (0, 1, 0)", "conduction_bottom_at": "zone-boundary point k = (0, 1, 0)", "least_direct_gap_eV": 3.63, "numerical_error_eV": 0.25, "quasiparticle_weight_at_valence_top": 0.75, "quasiparticle_weight_at_conduction_bottom": 0.8, "gap_between_the_same_states_in_r²SCAN_eV": 2.28, "gap_between_the_same_states_with_bare_exchange_eV": 12.6, "band_gap_with_spin_orbit_eV": 3.55, "least_direct_gap_with_spin_orbit_eV": 3.55}, "ground_state": {"method": "r²SCAN", "program": "dft", "energy_above_hull_meV_per_atom": 0, "band_gap_eV": 2.16, "band_gap_with_spin_orbit_eV": 2.08, "magnetic_order": "none"}, "notes_on_the_results": {"notes": ["Other k-points, in another valley or along a flat band, lie so near an edge in energy that whether the gap is direct is too close to tell. Taken at face value, the conduction band is 0.03 eV higher at a point near k = (0.67, 0, 0) than at the zone-boundary point k = (0, 1, 0).", "In r²SCAN, G₀W₀'s two edge states lie 0.12 eV farther apart than r²SCAN's own band edges.", "On 32 k-points, with the screening and the empty bands cut off at 100 eV, G₀W₀'s gap is an unconverged 3.17 eV between the final edge states. Extrapolating the mesh, from 8 and 32 points, changes that by +0.02 eV. The DFT code's own correction for the incomplete basis, taken from two further runs on that finer mesh, one without it and one with it and with the program's own choice of bands and screening cutoff, changes it by +0.44 eV. The numerical error is about ±0.25 eV, mostly from the basis. The basis's share of that error isn't measured for this crystal, but is taken as 40% of the correction, and at least 0.25 eV.", "The compact d levels of Ag converge very slowly with the basis in GW, so where they form a band edge, the gap rests on the DFT code's correction for that basis, and may be off by a few tenths of an eV.", "As is usual, this G₀W₀ takes only the self-energy's diagonal, and linearises the quasiparticle equation. The weights Z are from the runs without the basis correction.", "The DFT code gives the quasiparticle levels and their correction for the basis, and our own scripts extrapolate them in k-points and interpolate them onto a denser mesh of k-points."]}, "run_times": {"this_property": ["G₀W₀@r²SCAN quasiparticle energies with their ground state (20 atoms, 8 k-points, 650 bands, 100 eV screening cutoff): 36 s on 4 vCPUs (AMD EPYC).", "G₀W₀@r²SCAN quasiparticle energies with their ground state (20 atoms, 32 k-points, 650 bands, 100 eV screening cutoff): 42 s on 16 vCPUs (AMD EPYC).", "r²SCAN single point with band energies (20 atoms, 32 k-points, bands at 4 k-points): 10 s on 4 vCPUs (AMD EPYC).", "G₀W₀@r²SCAN quasiparticle energies without the basis correction, with their ground state (20 atoms, 32 k-points, 650 bands, 100 eV screening cutoff): 5.0 min on 4 vCPUs (Intel Xeon).", "G₀W₀@r²SCAN quasiparticle energies with the basis correction, with their ground state (20 atoms, 32 k-points, 473 bands, 100 eV screening cutoff): 4.4 min on 4 vCPUs (Intel Xeon).", "r²SCAN+SOC single point with band energies (20 atoms, 32 k-points, with a search for the band edges over many further k-points): 17 s on 16 vCPUs (AMD EPYC).", "Together these used 57 vCPU-minutes."]}}